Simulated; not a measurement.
{"material": "amorphous SiO₂/largely crystalline HfO₂ with an oxide layer of 50% B and 50% Ra", "family": "dipole layers between amorphous silica and largely crystalline hafnia", "design": {"dopant": "Ra", "codopant": "B", "share": 50}, "added_cations_1e14_per_cm2": {"B": 3.63, "Ra": 3.63}, "method": "Learned potentials made this structure. NEP89 quenched the two films, and PET-MAD relaxed them, and then, with every mass set to 25 u, melted the middle of the stack at 5000 K, held it at 3200 K for 4.5 ps, cooled it to 1400 K in 9 ps and then to 100 K, and relaxed it. r²SCAN at 500 eV (PAW, Γ point, dipole correction) then relaxed it for up to 12 steps, towards 0.12 eV/Å. Atoms tagged 0 stayed where the potentials put them, and those tagged 2 moved as one body. The undoped stacks' and crystalline oxides' values were calculated beforehand in the DFT code, with the same PAW files. A threshold shift is the vacuum step of a blank, which is the same stack with a layer of HfO₂, less this stack's.", "check_against_measurements": "This method missed its check: for six elements, differences between mean shifts were 0.32 V off, where 0.25 was allowed and predicting no change gives 0.44. That supports a large change's direction, and not its size. The other quantities are unchecked. No measured shift was compared for B. No measured shift was compared for Ra.", "limits": "There is no silicon channel, gate metal or fixed charge, and the layer was put at the interface by hand. The potentials have no explicit long-range electrostatics. PET-MAD's energies favour large dipoles more than r²SCAN's do, so it probably exaggerates differences between layers. The slab's free faces can set its gap. The melt's height is fixed by an assumed volume for each oxide, which the added thickness mostly repeats.", "note": "This is one small glass. Its step scatters from glass to glass by 0.6 to 1.2 V, depending on the layer, so only the mean of many is a prediction. A state's shares are as the DFT code divides it among the atoms, and another division would give other shares.", "zero_of_the_shifts": "The blank only adds HfO₂ to HfO₂, which should shift nothing, yet its vacuum step lies 0.26 ± 0.05 V from that of the stack with no layer, for an unknown cause. So the zero of these shifts is unsure by about that much, and those from the blank were mostly more negative than the measured ones.", "threshold_shift_of_all_cells_V": {"mean": -0.933, "standard_error": 0.08, "cells": 128, "mean_from_the_stack_with_no_layer": -0.669}, "r2SCAN": {"vacuum_step_hafnia_less_silica_eV": 0.319, "slab_gap_eV": 3.91, "highest_filled_state_shares": {"Si": 0.0, "O": 0.95, "Hf": 0.04, "B": 0.0, "Ra": 0.0}, "lowest_empty_state_shares": {"Si": 0.18, "O": 0.71, "Hf": 0.02, "B": 0.03, "Ra": 0.06}, "threshold_shift_V": -2.41, "largest_force_left_eV_per_angstrom": 0.057, "dopants": {"B": {"effective_coordination_number": 2.95, "oxygen_bond_angstrom": 1.378, "share_of_its_oxygens_on_Si": 0.4, "share_of_its_oxygens_on_Hf": 0.4}, "Ra": {"effective_coordination_number": 6.53, "oxygen_bond_angstrom": 2.816, "share_of_its_oxygens_on_Si": 0.33, "share_of_its_oxygens_on_Hf": 0.67}}, "Si_O_Si_bridges": 44, "oxygens_on_one_Si": 8, "O_O_bonds": 0}, "structure_from_the_learned_potentials": {"cell_angstrom": [10.5, 10.5, 29.0], "elements": "Si O Si Si Si O O O O Si O O Si O O O O O Si O O Si O O Si Si O Si O Si O O O O Si O O Si O Si O O O Si Si O Si Si Si O Si O O O Si O O O O O O O O Si O O O O O Si O O O Hf Hf Hf Hf Hf Hf O Hf O Hf O O O O O Hf Hf O O O O Hf O O O Hf O O O O O Hf O O O O Hf Hf Hf Hf O O O O O O O O Hf O Hf O O O Hf O O O O Hf O O O O Hf O Hf O O Hf O B O Ra O Ra Ra B B O O B O Ra O O O O O", "tags": "111101100011101111100011001001100010010001111001001111000110010000110111121221211111212122211222211112121211212212112211112112211122112222221222111111111111111111", "positions_angstrom": [[8.683, 8.479, 11.735], [7.631, 1.147, 11.902], [6.036, 7.346, 11.301], [2.722, 7.962, 9.073], [8.864, 7.868, 6.161], [10.212, 1.993, 11.682], [4.362, 4.507, 12.662], [5.533, 2.681, 6.498], [7.373, 4.471, 5.858], [2.384, 2.802, 8.714], [4.408, 9.836, 14.541], [9.262, 3.904, 10.155], [5.432, 4.522, 11.508], [10.433, 10.126, 8.389], [3.461, 9.424, 9.248], [8.836, 1.104, 9.656], [8.843, 8.088, 10.173], [3.246, 1.654, 9.513], [7.799, 7.398, 9.145], [9.747, 3.645, 5.209], [7.304, 3.575, 8.302], [9.928, 2.061, 5.589], [4.469, 7.473, 11.756], [9.452, 7.432, 12.701], [4.35, 5.27, 8.618], [6.373, 3.944, 7.009], [2.602, 8.914, 12.768], [0.784, 9.171, 7.377], [3.167, 4.187, 8.499], [2.825, 7.565, 11.938], [2.088, 7.632, 10.525], [6.188, 0.344, 5.479], [8.029, 0.079, 7.325], [1.421, 7.861, 8.062], [0.106, 3.319, 10.803], [2.064, 2.247, 7.25], [4.922, 0.519, 7.832], [6.072, 1.448, 11.677], [10.311, 8.581, 6.24], [8.949, 4.845, 5.991], [3.718, 6.763, 8.698], [1.923, 10.317, 14.812], [7.069, 8.361, 12.107], [8.532, 4.48, 8.839], [4.242, 0.38, 9.29], [1.906, 10.106, 6.694], [2.13, 1.106, 6.117], [9.06, 0.898, 11.248], [5.07, 1.144, 6.332], [5.334, 5.141, 7.35], [5.487, 0.527, 14.721], [3.009, 7.701, 15.043], [5.327, 0.53, 10.532], [7.878, 5.827, 9.366], [7.746, 10.481, 5.719], [3.649, 1.097, 5.534], [9.071, 6.394, 5.486], [5.046, 4.963, 10.009], [0.01, 5.537, 13.571], [9.815, 1.931, 7.218], [0.899, 1.515, 5.118], [5.477, 1.133, 13.16], [9.45, 4.824, 7.548], [9.256, 0.728, 8.157], [8.181, 7.773, 7.646], [7.981, 8.925, 5.279], [0.923, 4.39, 11.731], [6.05, 3.027, 11.322], [8.751, 1.072, 5.002], [2.939, 9.141, 14.36], [6.293, 7.718, 9.732], [1.054, 2.967, 9.578], [1.763, 6.505, 20.402], [7.046, 9.249, 23.569], [8.94, 7.607, 18.082], [8.796, 6.665, 22.47], [5.293, 1.414, 22.468], [3.828, 4.891, 19.814], [5.293, 6.663, 22.471], [0.272, 3.916, 18.235], [5.207, 7.374, 18.262], [4.011, 4.48, 15.576], [7.042, 5.417, 19.837], [4.001, 8.82, 19.009], [1.792, 0.044, 23.938], [8.813, 5.917, 16.72], [0.048, 5.257, 21.991], [8.223, 8.882, 16.661], [0.045, 9.252, 23.57], [1.793, 6.664, 22.474], [0.041, 0.006, 21.986], [1.81, 1.398, 20.26], [8.131, 3.834, 19.364], [3.542, 0.001, 21.984], [0.045, 4.0, 23.572], [7.045, 2.527, 22.18], [1.792, 2.85, 23.995], [5.204, 1.137, 20.303], [1.659, 0.244, 16.748], [0.257, 0.953, 18.081], [8.934, 6.245, 20.25], [8.796, 8.101, 23.997], [5.047, 1.831, 15.559], [5.293, 0.042, 23.94], [6.882, 2.26, 19.791], [0.045, 7.782, 22.18], [3.059, 0.794, 18.02], [6.528, 2.25, 17.862], [8.792, 0.043, 23.944], [3.5, 0.087, 19.874], [8.795, 1.414, 22.469], [3.545, 9.25, 23.568], [10.416, 0.094, 19.903], [1.794, 8.104, 23.998], [0.323, 6.661, 18.348], [9.568, 9.004, 19.275], [7.046, 10.5, 21.984], [3.543, 7.776, 22.182], [7.134, 7.312, 18.832], [1.608, 2.311, 16.351], [6.804, 10.271, 15.344], [5.235, 3.591, 16.876], [0.044, 2.534, 22.177], [1.829, 2.634, 18.51], [3.67, 3.498, 18.195], [7.045, 7.776, 22.181], [8.791, 5.292, 23.941], [1.994, 7.885, 18.904], [5.581, 3.858, 20.196], [8.353, 6.112, 14.392], [5.294, 2.85, 23.994], [3.54, 5.249, 21.988], [0.23, 5.215, 19.831], [5.177, 6.486, 20.29], [7.042, 5.25, 21.986], [3.543, 2.527, 22.18], [5.292, 5.291, 23.944], [3.543, 3.998, 23.571], [8.796, 2.851, 23.997], [1.791, 1.416, 22.466], [1.993, 4.034, 20.036], [5.294, 8.101, 23.994], [7.044, 3.998, 23.569], [1.794, 5.293, 23.951], [8.092, 5.475, 15.674], [8.734, 1.289, 20.276], [1.615, 5.785, 16.121], [5.731, 5.312, 17.973], [2.957, 2.661, 13.93], [8.943, 2.644, 16.876], [9.397, 6.383, 13.574], [6.973, 9.162, 16.22], [9.424, 9.919, 11.82], [5.887, 8.376, 16.603], [1.007, 5.449, 12.594], [1.712, 9.436, 20.074], [5.348, 6.416, 14.512], [3.344, 6.385, 18.249], [7.119, 4.518, 15.693], [1.429, 8.819, 17.234], [2.095, 6.268, 12.656], [6.455, 5.838, 11.832]]}, "structure_after_r2SCAN": {"cell_angstrom": [10.5, 10.5, 29.0], "elements": "Si O Si Si Si O O O O Si O O Si O O O O O Si O O Si O O Si Si O Si O Si O O O O Si O O Si O Si O O O Si Si O Si Si Si O Si O O O Si O O O O O O O O Si O O O O O Si O O O Hf Hf Hf Hf Hf Hf O Hf O Hf O O O O O Hf Hf O O O O Hf O O O Hf O O O O O Hf O O O O Hf Hf Hf Hf O O O O O O O O Hf O Hf O O O Hf O O O O Hf O O O O Hf O Hf O O Hf O B O Ra O Ra Ra B B O O B O Ra O O O O O", "tags": "111101100011101111100011001001100010010001111001001111000110010000110111121221211111212122211222211112121211212212112211112112211122112222221222111111111111111111", "positions_angstrom": [[8.605, 8.532, 11.744], [7.6, 1.249, 11.88], [5.956, 7.399, 11.31], [2.726, 7.968, 9.085], [8.864, 7.868, 6.161], [10.183, 2.031, 11.668], [4.193, 4.621, 12.605], [5.533, 2.681, 6.498], [7.373, 4.471, 5.858], [2.384, 2.802, 8.714], [4.307, 9.925, 14.58], [9.27, 3.936, 10.136], [5.336, 4.587, 11.537], [10.433, 10.126, 8.389], [3.487, 9.426, 9.237], [8.826, 1.117, 9.643], [8.781, 8.139, 10.177], [3.224, 1.636, 9.492], [7.758, 7.423, 9.154], [9.747, 3.645, 5.209], [7.304, 3.575, 8.302], [9.928, 2.061, 5.589], [4.392, 7.564, 11.762], [9.369, 7.488, 12.702], [4.35, 5.27, 8.618], [6.373, 3.944, 7.009], [2.516, 9.02, 12.794], [0.784, 9.171, 7.377], [3.167, 4.187, 8.499], [2.742, 7.664, 11.978], [2.062, 7.706, 10.527], [6.188, 0.344, 5.479], [8.029, 0.079, 7.325], [1.421, 7.861, 8.062], [0.101, 3.369, 10.826], [2.064, 2.247, 7.25], [4.922, 0.519, 7.832], [6.022, 1.51, 11.736], [10.311, 8.581, 6.24], [8.949, 4.845, 5.991], [3.718, 6.763, 8.698], [1.838, 10.481, 14.866], [6.988, 8.432, 12.088], [8.52, 4.502, 8.842], [4.25, 0.385, 9.304], [1.906, 10.106, 6.694], [2.13, 1.106, 6.117], [9.023, 0.947, 11.249], [5.07, 1.144, 6.332], [5.334, 5.141, 7.35], [5.395, 0.609, 14.788], [2.846, 7.82, 15.068], [5.308, 0.587, 10.55], [7.862, 5.85, 9.352], [7.746, 10.481, 5.719], [3.649, 1.097, 5.534], [9.071, 6.394, 5.486], [5.066, 4.955, 9.985], [-0.093, 5.616, 13.616], [9.815, 1.931, 7.218], [0.899, 1.515, 5.118], [5.446, 1.166, 13.2], [9.45, 4.824, 7.548], [9.256, 0.728, 8.157], [8.181, 7.773, 7.646], [7.981, 8.925, 5.279], [0.842, 4.45, 11.79], [5.962, 3.089, 11.412], [8.751, 1.072, 5.002], [2.816, 9.268, 14.416], [6.244, 7.727, 9.723], [1.084, 3.015, 9.618], [1.686, 6.751, 20.485], [6.974, 9.489, 23.651], [8.89, 7.774, 18.165], [8.724, 6.905, 22.552], [5.221, 1.654, 22.55], [3.781, 5.091, 19.888], [5.222, 6.903, 22.553], [0.229, 4.138, 18.354], [5.129, 7.559, 18.344], [3.977, 4.603, 15.633], [6.973, 5.612, 19.922], [3.946, 9.033, 19.08], [1.72, 0.284, 24.021], [8.792, 6.057, 16.758], [-0.023, 5.497, 22.073], [8.152, 8.974, 16.691], [-0.027, 9.492, 23.652], [1.722, 6.904, 22.557], [-0.031, 0.246, 22.068], [1.742, 1.614, 20.354], [8.051, 4.036, 19.457], [3.47, 0.241, 22.066], [-0.027, 4.24, 23.654], [6.973, 2.767, 22.262], [1.72, 3.09, 24.077], [5.119, 1.346, 20.383], [1.559, 0.476, 16.818], [0.196, 1.191, 18.185], [8.876, 6.473, 20.301], [8.724, 8.341, 24.079], [4.958, 1.921, 15.606], [5.222, 0.282, 24.022], [6.805, 2.448, 19.862], [-0.027, 8.022, 22.262], [2.962, 0.997, 18.097], [6.46, 2.431, 17.941], [8.72, 0.283, 24.026], [3.422, 0.283, 19.953], [8.724, 1.654, 22.551], [3.473, 9.49, 23.65], [10.336, 0.304, 19.976], [1.722, 8.344, 24.08], [0.276, 6.865, 18.413], [9.455, 9.246, 19.3], [6.974, 10.74, 22.066], [3.472, 8.016, 22.264], [7.068, 7.461, 18.869], [1.495, 2.538, 16.408], [6.722, 10.36, 15.382], [5.179, 3.775, 16.955], [-0.028, 2.774, 22.259], [1.766, 2.847, 18.618], [3.599, 3.694, 18.27], [6.973, 8.017, 22.263], [8.719, 5.532, 24.023], [1.929, 8.104, 18.954], [5.514, 4.055, 20.302], [8.255, 6.268, 14.446], [5.222, 3.09, 24.076], [3.468, 5.489, 22.07], [0.181, 5.448, 19.919], [5.106, 6.706, 20.371], [6.97, 5.49, 22.068], [3.471, 2.767, 22.262], [5.22, 5.531, 24.026], [3.471, 4.238, 23.653], [8.724, 3.091, 24.079], [1.72, 1.656, 22.548], [1.946, 4.255, 20.138], [5.223, 8.341, 24.077], [6.972, 4.238, 23.651], [1.722, 5.533, 24.033], [8.006, 5.65, 15.746], [8.669, 1.503, 20.362], [1.529, 5.808, 16.229], [5.619, 5.477, 18.092], [2.914, 2.748, 14.053], [8.914, 2.903, 16.984], [9.297, 6.469, 13.618], [6.9, 9.263, 16.263], [9.353, 9.969, 11.83], [5.807, 8.483, 16.635], [0.896, 5.543, 12.627], [1.636, 9.641, 20.152], [5.224, 6.568, 14.53], [3.27, 6.589, 18.322], [7.006, 4.725, 15.791], [1.32, 9.068, 17.324], [1.957, 6.386, 12.66], [6.365, 5.899, 11.848]]}, "run_times": ["melt and quench of 2 cells with the learned potential PET-MAD, 64 runs (162 atoms): 3,363 to 5,382 s each on 4 vCPUs (AMD EPYC).", "r²SCAN relaxation, 128 runs (162 atoms): 277 to 1,927 s each on 16 vCPUs (AMD EPYC, Intel Xeon).", "HSE06 single point, 4 runs (162 atoms): 402 to 919 s each on 16 vCPUs (AMD EPYC, Intel Xeon)."]}